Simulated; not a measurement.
{"formula": "Ce2Tc2Si2C", "space_group": "C2/m", "property": "Bader charges", "method": {"name": "r²SCAN, with Bader's analysis of the density", "program": "our DFT code", "known_error": "In our tests on over 100 crystals, our DFT code's and VASP's mean charges of an element differed by 0.01 e in the median, and by about 0.3 e at most, in perchlorates, where our DFT code's match a calculation with all the electrons."}, "notes": ["A Bader charge is not an oxidation state: in a salt it's usually smaller, and in an alloy it also counts how the atoms share the space.", "Our own script averages the atoms' charges, and gives any maximum of the density on a bond between two like atoms of a non-metal or metalloid to those atoms.", "Electrons between the atoms, as in an electride, count as an atom's unless the density has a maximum there.", "The remaining notes are on the crystal's structure and ground state.", "r²SCAN leaves the 4f electron of trivalent Ce at the Fermi level, which can make an insulator a metal. A partly filled 4f shell has several states in r²SCAN, and a calculation can end in one that is up to 0.1 eV per atom above the lowest.", "r²SCAN can give a metal moments that are too large, or that the real one lacks, and can choose the wrong order."], "caution": "The crystal's structure or ground state is in some doubt; see the notes after the results.", "values": {"mean_charges_e": {"Ce": 1.52, "Tc": -0.32, "Si": -0.54, "C": -1.34}, "mean_basin_volumes_Å3": {"Ce": 20.4, "Tc": 18.6, "Si": 19.1, "C": 12.6}}, "structure": {"cell": {"a": 11.247, "b": 4.168, "c": 7.177, "beta": 130.04}, "sites": [["Ce", "4i", 0.4365, 0, 0.7046], ["Tc", "4i", 0.2028, 0, 0.0936], ["Si", "4i", 0.1598, 0, 0.7151], ["C", "2a", 0, 0, 0]], "relaxed_in": "r²SCAN", "starting_structure": "a calculated one, made by putting other elements into a structure from the Materials Project or the Crystallography Open Database and relaxing it with the learned potential PET-OMat"}, "ground_state": {"method": "r²SCAN", "program": "our DFT code", "energy_above_hull_meV_per_atom": 0, "magnetic_order": "antiferromagnetic", "kind_of_order_is_decided_in_this_method": false}, "notes_on_the_results": {"notes": ["The remaining notes are on the crystal's structure and ground state.", "The magnetic order is undecided, since the lowest states are too close to rank with confidence."]}, "run_times": {"this_property": ["Our DFT code, r²SCAN single point with Bader charges (14 atoms, 384 k-points, spin-polarised): 91 s on 16 vCPUs (Intel Xeon)."]}}